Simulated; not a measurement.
{"formula": "AgCuHgGeS4", "space_group": "I-4", "property": "relaxed structure and formation energy", "method": {"name": "r²SCAN", "program": "dft", "known_error": "On compounds other than oxides and halides in our tests, it missed measured formation enthalpies by 0.06 eV per atom and volumes by 1.6% on average. Its competing phases and elements may have used one too. Put on one zero, their energies agreed within 0.13 meV per atom in nine of ten, but about one magnetic run in fifty ended in another state."}, "notes": ["A learned potential took the relaxation's first steps, and DFT finished it. No distortion of lower symmetry was looked for, except any that an order of spins or orbitals brings, so the crystal may be unstable against one.", "The values with spin–orbit coupling rest on a further run, with no atom moved. All the others leave it out.", "The hull is built from a list of measured and predicted phases of these elements, in the same method. Most of those were relaxed by a learned potential and then loosely by DFT, which in a few left the potential's cell as it was.", "In our tests the cohesive energies of 22 transition metals missed by 0.4 eV per atom on average, and a compound carries its elements' errors in proportion.", "Our list of phases has no other structure of this formula, so none was compared.", "r²SCAN puts Cu's and Ag's filled d levels too high, so such a compound's gap is typically 0.6 to 1.1 eV too narrow, and can close."], "caution": "Some of these results are doubtful; see the notes after them.", "structure": {"cell": {"a": 5.632, "c": 10.804}, "sites": [["Ag", "2a", 0, 0, 0], ["Cu", "2b", 0, 0, 0.5], ["Hg", "2c", 0, 0.5, 0.25], ["Ge", "2d", 0, 0.5, 0.75], ["S", "8g", 0.2051, 0.2579, 0.6237]], "relaxed_in": "r²SCAN", "before_relaxation": {"source": "a calculated one from the Open Quantum Materials Database", "space_group": "I-4", "cell": {"a": 5.69, "c": 10.886}, "sites": [["Ag", "2a", 0, 0, 0], ["Cu", "2b", 0, 0, 0.5], ["Hg", "2c", 0, 0.5, 0.25], ["Ge", "2d", 0, 0.5, 0.75], ["S", "8g", 0.2059, 0.2579, 0.6225]]}}, "values": {"formation_energy_eV_per_atom": -0.332, "energy_above_hull_meV_per_atom": 6, "cohesive_energy_eV_per_atom": 3.2, "band_gap_eV": 0.28, "gap_is_direct": true, "least_direct_gap_eV": 0.28, "density_g_per_cm3": 5.55, "volume_Å3_per_atom": 21.42, "magnetic_order": "none", "formation_energy_with_spin_orbit_eV_per_atom": -0.334, "band_gap_with_spin_orbit_eV": 0.25, "least_direct_gap_with_spin_orbit_eV": 0.25, "dimensions_of_bonding": 3, "is_polar": false, "nearest_neighbours_Å": {"Ge–S": 2.25, "Cu–S": 2.29, "Ag–S": 2.53, "Hg–S": 2.59}, "neighbours": {"Ag": "4 S at 2.53 Å [AgS₄ tetrahedron, angles 106 to 116°]", "Cu": "4 S at 2.29 Å [CuS₄ tetrahedron]", "Hg": "4 S at 2.59 Å [HgS₄ tetrahedron, angles 106 to 117°]", "Ge": "4 S at 2.25 Å [GeS₄ tetrahedron, angles 105 to 112°]", "S": "1 Ge at 2.25 Å, 1 Cu at 2.29 Å, 1 Ag at 2.53 Å and 1 Hg at 2.59 Å"}, "shortest_distances_of_other_pairs_Å": {"Ag–Hg": 3.9, "Ag–Ge": 3.9, "Cu–Hg": 3.9, "Cu–Ge": 3.9, "Ag–Cu": 3.98, "Hg–Ge": 3.98}, "lowest_mixture_of_other_formulas": [{"formula": "Ag2HgGeS4", "space_group": "Pc", "share_of_atoms": 0.5, "formation_energy_eV_per_atom": -0.299, "structure_is_from": "the Materials Project"}, {"formula": "Cu2HgGeS4", "space_group": "I-42m", "share_of_atoms": 0.5, "formation_energy_eV_per_atom": -0.378, "structure_is_from": "the Materials Project"}], "energy_above_that_mixture_meV_per_atom": 6}, "notes_on_the_results": {"notes": ["With a gap as narrow as this crystal's, r²SCAN can put the wrong valley lowest, as it does in Ge.", "Through its 4 S, Ag shares corners with 4 Cu, 4 Hg and 4 Ge. Through its 4 S, Cu shares corners with 4 Ag, 4 Hg and 4 Ge. Through its 4 S, Hg shares corners with 4 Ag, 4 Cu and 4 Ge. Through its 4 S, Ge shares corners with 4 Ag, 4 Cu and 4 Hg.", "The formation energy is relative to fcc Ag, fcc Cu, solid Hg, diamond Ge and orthorhombic S₈.", "No moments survive from a start with parallel spins.", "The band gap is direct, at Γ.", "Spin–orbit coupling changes the gap by at most a third, and on average narrows the direct gaps by under a third of the least one, so the bands are taken not to be inverted by it."]}, "run_times": {"relaxation_and_ground_state": ["The learned potential PET-MAD, first guess at the structure, which DFT may not use (8 atoms): 12 s on 4 vCPUs (AMD EPYC).", "r²SCAN single point, 6 runs (8 atoms): from 4 s (75 k-points, light settings) to 23 s (245 k-points) on 4 vCPUs (Intel Xeon), summing to 69 s.", "r²SCAN relaxation (8 atoms, 5×5×5 k-mesh, 4 steps): 12 s on 4 vCPUs (Intel Xeon 6975P-C).", "r²SCAN single point with band energies, 2 runs (8 atoms, 128 k-points): 8 s (bands at 3 k-points) and 40 s (bands at 126 k-points) on 4 vCPUs (Intel Xeon).", "r²SCAN+SOC single point with band energies (8 atoms, 75 k-points, bands at 8 k-points): 16 s on 4 vCPUs (AMD EPYC 9R45).", "r²SCAN+SOC single point with band energies (8 atoms, 75 k-points, with a search for the band edges over many further k-points): 24 s on 16 vCPUs (AMD EPYC).", "Together these used 17 vCPU-minutes."]}}